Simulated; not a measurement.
{"formula": "MoSBr", "space_group": "F-43m", "property": "Raman spectrum", "method": {"name": "harmonic modes at Γ, from force constants, Born charges and Raman tensors by perturbation theory in r²SCAN, with Placzek's formula for a powder's areas at 532 nm and 300 K, off resonance", "program": "The DFT code, with our own scripts for the modes, their symmetries and their areas", "known_error": "In our tests on 40 insulators, half of 110 measured Raman lines were met within 1.4%, and nine in ten within 7%; the line of largest area was the one that is measured strongest in 8 of 10 crystals (whose spectra we took from memory), and no efficiency was set against a measured one."}, "notes": ["Strongest means of largest area. Widths aren't calculated, and a narrow line may stand taller.", "Only a few kinds of bond are examined in naming a mode's motion, so it may also stretch others.", "Polar modes are given at their transverse frequencies, with only the Raman area that is scattered within about 15 cm⁻¹ of those. Their longitudinal and oblique waves scatter at other frequencies, and are left out of the lines, the total and the shares.", "Stability away from Γ wasn't calculated."], "caution": "Some of these results are doubtful; see the notes after them.", "values": {"lines_allowed_by_symmetry": 11, "strongest_line_cm-1": 446, "strongest_line_percent_of_area": 35, "strongest_line_efficiency_1e-9_per_cm_per_sr": 2400, "total_efficiency_1e-9_per_cm_per_sr": 7000, "lines": [{"frequency_cm-1": 134, "symmetry": "T2", "area_percent_of_strongest": 4, "kinetic_energy_and_motion": "Br 82%"}, {"frequency_cm-1": 142, "symmetry": "E", "area_percent_of_strongest": 32, "kinetic_energy_and_motion": "Br 96%; stretches Mo–Br"}, {"frequency_cm-1": 161, "symmetry": "T2", "area_percent_of_strongest": 40, "kinetic_energy_and_motion": "Br 77%, Mo 17%; stretches Mo–Br"}, {"frequency_cm-1": 178, "symmetry": "A1", "area_percent_of_strongest": 5, "kinetic_energy_and_motion": "Br 100%"}, {"frequency_cm-1": 209, "symmetry": "E", "area_percent_of_strongest": 2, "kinetic_energy_and_motion": "Mo 54%, S 42%; bends Mo₄S₄ groups"}, {"frequency_cm-1": 237, "symmetry": "T2", "area_percent_of_strongest": 42, "kinetic_energy_and_motion": "Mo 84%; bends Mo₄S₄ groups"}, {"frequency_cm-1": 272, "symmetry": "A1", "area_percent_of_strongest": "<1", "kinetic_energy_and_motion": "Mo 89%; bends Mo₄S₄ groups"}, {"frequency_cm-1": 335, "symmetry": "T2", "area_percent_of_strongest": 6, "kinetic_energy_and_motion": "S 85%; stretches Mo–S"}, {"frequency_cm-1": 374, "symmetry": "E", "area_percent_of_strongest": 52, "kinetic_energy_and_motion": "S 56%, Mo 44%; stretches Mo–S antisymmetrically"}, {"frequency_cm-1": 446, "symmetry": "A1", "area_percent_of_strongest": 100, "kinetic_energy_and_motion": "S 89%; stretches Mo–S symmetrically"}, {"frequency_cm-1": 466, "symmetry": "T2", "area_percent_of_strongest": 6, "kinetic_energy_and_motion": "S 74%, Mo 26%; stretches Mo–S"}], "optical_modes_by_where_symmetry_allows_them": {"Raman": "3A1 + 3E", "Raman and infrared": "5T2", "neither Raman nor infrared": "3T1"}, "mean_electronic_permittivity": 7.53}, "structure": {"cell": {"a": 10.027}, "sites": [["Mo", "16e", 0.0976, 0.0976, 0.0976], ["S", "16e", 0.8689, 0.8689, 0.8689], ["Br", "16e", 0.3718, 0.3718, 0.3718]], "relaxed_in": "r²SCAN", "starting_structure": "a calculated one from the Materials Project"}, "ground_state": {"method": "r²SCAN", "program": "dft", "energy_above_hull_meV_per_atom": 0, "magnetic_order": "none"}, "notes_on_the_results": {"notes": ["In the vibration at 446 cm⁻¹, with the largest move of an atom taken as 0.1 Å, the first-order changes of length include +0.08 Å for Mo–S (2.34 Å long).", "With a least direct gap of only 1.09 eV in r²SCAN, the Raman strengths are rough, and in our test a gap of 1.2 eV gave ZnO the wrong strongest line. They grow fast as a gap narrows, so any error in the gap shows in them, and a laser of 2.33 eV that is near the real gap, or above it, gives other strengths, by resonance.", "The remaining notes are on the crystal's structure and ground state.", "At its size, the gap in r²SCAN is typically 20 to 40% too narrow, by our tests, and can be under half the real one."]}, "run_times": {"this_property": ["r²SCAN DFPT Γ-point phonons, permittivity and Born charges with their ground state (12 atoms, 5×5×5 k-mesh, further k-points of its own for the field's response): 36 s on 16 vCPUs (AMD EPYC).", "r²SCAN DFPT Raman tensors and χ⁽²⁾ with their ground state (12 atoms, 4×4×4 k-mesh, further k-points of its own for the field's response): 31 s on 16 vCPUs (AMD EPYC).", "Together these used 18 vCPU-minutes."]}}